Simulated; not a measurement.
{"formula": "Rb2K2RuO4", "space_group": "C2/m", "property": "orbital make-up of the electronic states", "method": {"name": "r²SCAN, with Löwdin's projections of the states", "program": "our DFT code", "known_error": "In our tests on 61 crystals, our DFT code and VASP agreed within 0.05 eV on a centre and 1 point on a share nine times in ten, but another choice of orbitals often changes a share by 10 to 60% of itself, and typically moves a centre by 0.1 eV, or by 0.3 for an early metal's d and 0.7 for a metal's p."}, "notes": ["Our DFT code projects the states on free atoms' orbitals, made orthogonal by Löwdin's method, and our own script averages over energy, so counts and shares are approximate.", "A shell's centre is the mean energy of the middle 80% of its filled states, over all its element's atoms, and its marks are the means around their 10% and 90% points. Its count includes its share of the bonds, so a formally empty shell has one too.", "What a shell has below the lowest energy that is counted, as in the 2s bands of N, O and F, is left out, so its count can be short.", "Energies are from the valence-band top, and states are counted down to −12 eV, or −17 for Rb 4p and K 3p. A shell may have gaps between its marks, so its centre is a mean and needn't be a level. Weight in a distant band can pull a mark far out, and the centre too.", "The shares of the highest filled and the lowest empty state are means over any states that are degenerate with them. Those within 0.3 eV can differ, since a flatter band nearby can outweigh that state.", "The rest of the states lies in shells that aren't named, such as most elements' outer s, or in no orbital, as between the atoms. Most metals' empty p shells aren't projected on, so their neighbours' counts and shares take in part of that weight.", "These states are calculated without spin–orbit coupling, which would split Rb 4p.", "The remaining notes are on the crystal's structure and ground state.", "r²SCAN can choose the wrong magnetic order, or give one to a crystal that really has none."], "caution": "The crystal's structure or ground state is in some doubt; see the notes after the results.", "values": {"filled_shells": {"Rb 4p": {"electrons_per_atom": 5.9, "centre_eV": -11.18, "lower_mark_eV": -11.6, "upper_mark_eV": -10.8}, "K 3p": {"electrons_per_atom": 5.9, "centre_eV": -13.62, "lower_mark_eV": -13.9, "upper_mark_eV": -13.3}, "Ru 4d": {"electrons_per_atom": 6.0, "centre_eV": -3.17, "lower_mark_eV": -5.2, "upper_mark_eV": -0.2}, "O 2p": {"electrons_per_atom": 5.0, "centre_eV": -2.55, "lower_mark_eV": -4.8, "upper_mark_eV": -0.9}}, "shares_within_0.3_eV_of_the_valence_band_top_percent": {"O 2p": 51, "Ru 4d": 44, "the rest": 5}, "shares_within_0.3_eV_of_the_conduction_band_bottom_percent": {"Ru 4d": 48, "O 2p": 45, "the rest": 7}, "shares_of_the_highest_filled_state_percent": {"O 2p": 52, "Ru 4d": 44, "the rest": 4}, "shares_of_the_lowest_empty_state_percent": {"Ru 4d": 48, "O 2p": 44, "the rest": 8}}, "structure": {"cell": {"a": 9.158, "b": 6.342, "c": 6.399, "beta": 103.88}, "sites": [["Rb", "4i", 0.1897, 0, 0.5837], ["K", "4i", 0.3721, 0, 0.121], ["Ru", "2a", 0, 0, 0], ["O", "8j", 0.0977, 0.2107, 0.1933]], "relaxed_in": "r²SCAN", "starting_structure": "a calculated one, made by putting other elements into a structure from the Materials Project or the Crystallography Open Database and relaxing it with the learned potential PET-OMat"}, "ground_state": {"method": "r²SCAN", "program": "our DFT code", "energy_above_hull_meV_per_atom": 11, "magnetic_order": "antiferromagnetic", "kind_of_order_is_decided_in_this_method": false}, "notes_on_the_results": {"notes": ["The highest energy at which Rb 4p holds most of the states is −10.75 eV, and the next band begins 5.20 eV above that. The highest energy at which K 3p holds most of the states is −13.30 eV, and the next band begins 1.60 eV above that.", "The remaining notes are on the crystal's structure and ground state.", "The magnetic order is undecided, since the lowest states are too close to rank with confidence.", "The gap depends on the order: in r²SCAN and on the same k-points, another state, with a net moment of 2.0 μB per formula unit, has a gap that is 0.13 eV narrower.", "Without a U, the gap in r²SCAN of a compound with moments on an open d shell can be several times too narrow.", "The ground state leaves out spin–orbit coupling, which is strong on Ru, and can change or remove the moments, and with them the order and any gap."]}, "run_times": {"this_property": ["Our DFT code, r²SCAN single point with density of states (18 atoms, 96 k-points, 616-point k-mesh for the density of states, spin-polarised): 3.5 min on 16 vCPUs (Intel Xeon)."]}}